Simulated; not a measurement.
{"formula": "P2Te2O9", "space_group": "Cc", "property": "point defect", "of": {"defect": "interstitial H"}, "method": {"name": "HSE06 supercell at one k-point, with the atoms held where r²SCAN left them after a search in PBEsol, and corrected for its size", "program": "VASP 6.6.1, with our DFT code for the band gap and the permittivities, and pydefect 0.10.1 for the correction", "known_error": "Hydrogen's levels were 0.09 eV from measured ones on average in eight semiconductors, though in wide gaps it came out deep where a shallow state is also seen."}, "notes": ["Charges from +1 to −1 were calculated, in a supercell of 78 atoms whose images lie 10.6 Å apart. There, at one mean-value k-point, away from Γ, VASP relaxed ten defect structures with PBEsol, and then, with r²SCAN, the best at each charge that the defect held. A relaxation stops, often at its first step in the second functional, once it is predicted to gain under 4 meV more in the first or 8 meV in the second, and that gain is counted. One that runs out of steps may have up to 50 meV left. The size correction (after Kumagai and Oba) uses a static permittivity of 12.9 to 19.0 by axis.", "Only its likeliest places were calculated, so a lower one may have been missed. Only the nearest neighbours are listed, so longer bonds may be left out.", "The remaining notes are on the crystal's structure and ground state.", "The gap in r²SCAN is typically 20 to 30% too narrow, by our tests.", "With spin–orbit coupling a gap in r²SCAN is usually too narrow, so it needn't be nearer the real one than the gap without."], "caution": "Some of these results are doubtful; see the notes after them.", "values": {"host_band_gap_eV": 5.07, "stable_charges": [1, -1], "transition_levels": [{"charges": "+1/-1", "above_valence_band_eV": 3.72, "below_conduction_band_eV": 1.35}]}, "structure": {"cell": {"a": 5.373, "b": 13.675, "c": 9.606, "beta": 103.4}, "sites": [["P", "4a", 0, 0.0971, 0], ["P", "4a", 0.0588, 0.1832, 0.5913], ["Te", "4a", 0.0252, 0.4697, 0.0574], ["Te", "4a", 0.256, 0.2104, 0.2947], ["O", "4a", 0.0051, 0.2039, 0.9519], ["O", "4a", 0.0103, 0.1909, 0.4268], ["O", "4a", 0.0411, 0.2831, 0.6618], ["O", "4a", 0.0736, 0.0934, 0.1651], ["O", "4a", 0.1932, 0.0352, 0.9415], ["O", "4a", 0.2297, 0.4455, 0.4416], ["O", "4a", 0.3296, 0.1407, 0.6469], ["O", "4a", 0.3566, 0.3842, 0.1314], ["O", "4a", 0.4754, 0.1082, 0.3872]], "relaxed_in": "r²SCAN", "starting_structure": "a measured one from the Crystallography Open Database"}, "ground_state": {"method": "r²SCAN", "program": "our DFT code", "energy_above_hull_meV_per_atom": 0, "magnetic_order": "none"}, "notes_on_the_results": {"notes": ["VASP then ran HSE06 on three of the defect's structures and on the perfect cell, with the atoms held. Those are the states that were stable in r²SCAN or might become so, and the hybrid hasn't tested any other charge. The valence-band top is the perfect cell's highest level, moved by r²SCAN's step from its k-point to the true top, and the gap of 5.1 eV is HSE06's by our DFT code. These values leave out spin–orbit coupling, which narrows the ground state's gap by 0.14 eV.", "As the Fermi level rises through the gap, the defect's charge goes from +1 to −1. (+1/−1) lies 3.72 eV above the valence-band top and 1.35 eV below the conduction-band bottom. It takes more than one electron at once (negative U), and there the charge 0 lies 0.40 eV higher.", "Counting from the valence-band top, the study from r²SCAN's energies, in the same gap, has (+1/−1) at 3.61 eV.", "At a charge of +1, it has 1 O at 1.00 Å. At a charge of −1, it has 1 Te at 1.70 Å.", "HSE06 often makes so wide a gap too narrow, by a few tenths of an eV or, in the widest, by over 2 eV, so levels may lie further from one edge or both than is given, and one just inside the true gap may be missed."]}, "run_times": {"this_property": ["Our DFT code, r²SCAN single point (26 atoms, 30 k-points): 17 s on 4 vCPUs (AMD EPYC).", "Our DFT code, HSE06 single point with band energies (26 atoms, 20 k-points, bands at 2 k-points): 90 s on 16 vCPUs (AMD EPYC).", "Our DFT code, r²SCAN single point with band energies (26 atoms, 75 k-points, bands at 4 k-points): 15 s on 16 vCPUs (AMD EPYC).", "Our DFT code, r²SCAN DFPT Γ-point phonons, permittivity and Born charges with their ground state (26 atoms, 30 k-points, further k-points of its own for the field's response): 74 s on 16 vCPUs (AMD EPYC).", "pydefect, finite-size charge corrections, 12 runs: 2 to 3 s each on 4 vCPUs, summing to 26 s.", "Its runs, timed or not, include those on the perfect crystal, and the semilocal search for the defect's structures."]}}